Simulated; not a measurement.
{"formula": "Ba2PtAu2", "space_group": "C2/m", "property": "optical response and colour of a metal", "method": {"name": "r²SCAN", "program": "dft", "known_error": "In our tests on 21 metals, its reflectance near 633 nm missed the measured one by 4 percentage points in the median, but by 19 to 28 in copper, TiN and AuAl₂, and in an earlier test by 38 in VN."}, "notes": ["The spectrum is that of independent particles, without local fields or spin–orbit coupling. The free electrons' damping isn't calculated, but taken as 0.1 eV. The transitions between bands are smeared by 0.1 eV, and their lifetimes, which would smooth peaks and dips, are left out.", "A reflectance is a flat surface's at normal incidence, and the colour is that of its mirror reflection in daylight. They and ε are means over polarisations. The film is free-standing and has that mean ε, and the sunlight is AM1.5G. The sphere is far smaller than the wavelength, and a value for a range is a mean over photon energy.", "r²SCAN puts the filled d bands of Au too high, so any transitions from them begin too low, in a true metal by some tenths of an eV.", "The lowest plasmon is taken as the first energy at which ε₁ rises through zero with an ε₂ under 2, or under 5 if that zero is sharp."], "structure": {"cell": {"a": 11.899, "b": 4.556, "c": 12.449, "beta": 117.62}, "sites": [["Ba", "4i", 0.0853, 0, 0.3872], ["Ba", "4i", 0.3041, 0, 0.8663], ["Pt", "4i", 0.426, 0, 0.1923], ["Au", "4i", 0.0398, 0, 0.9122], ["Au", "4i", 0.3665, 0, 0.3808]], "relaxed_in": "r²SCAN", "starting_structure": "a calculated one from the Alexandria database"}, "values": {"unscreened_plasma_energy_of_free_electrons_eV": 2.79, "least_unscreened_plasma_energy_over_polarisations_eV": 2.35, "polarisation_of_plasmon_and_onset": "in the direction in which the crystal conducts best", "lowest_plasmon_eV": null, "interband_onset_eV": null, "reflectance_percent": {"450 nm": 38, "550 nm": 40, "633 nm": 40, "650 nm": 40}, "permittivity_at_633_nm": {"ε1": 3.5, "ε2": 11}, "interband_ε2": {"0.5 eV": 20, "0.75 eV": 18, "1 eV": 17, "1.25 eV": 13, "1.5 eV": 12, "2 eV": 11, "3 eV": 9.1, "5 eV": 4.9}, "colour_CIELAB": {"L*": 69, "a*": 0, "b*": 2, "C*": 2}, "sunlight_absorbed_by_an_opaque_piece_percent": 57, "daylight_through_a_10_nm_film_percent": 39, "width_of_hyperbolic_range_eV": 0.0, "absorption_of_a_small_sphere_in_water_um2_per_um3": {"400 to 700 nm": 17, "700 to 1350 nm": 7.8}, "mean_interband_ε2_from_800_to_2500_nm": 15}, "ground_state": {"method": "r²SCAN", "program": "dft", "energy_above_hull_meV_per_atom": 40, "magnetic_order": "none"}, "notes_on_the_results": {"notes": ["The free electrons' plasma energy is 2.79 eV (3.3 along c, 2.6 along b and 2.3 perpendicular to the bc plane). The plasmon is given for light polarised in the direction in which the crystal conducts best. That polarisation's ε₁ first rises through zero at 1.30 eV, but with an ε₂ of 15 that is too damped to count as a plasmon. That polarisation has no plasmon up to 21 eV.", "For light polarised in the direction in which the crystal conducts best, the ε₂ of the transitions between bands is already over 1 at 0.3 eV, the lowest energy that is looked at, so no onset is given.", "At 633 nm, by axis, ε is 1.4 + 14i at 23° from c, 2.8 + 13i along b and 6.3 + 7.1i at 51° from a. Depending on the polarisation, the reflectance runs from 30 to 46%, a contrast of 16 points.", "The absorption of a small sphere of it in water has no strong, clear peak between 0.5 and 5 eV, but rises to 80 μm² per μm³ by 5 eV. The sphere's plasmon needs ε₁ near −3.5 and a small ε₂.", "From 2.86 eV to 4.63 eV, ε₁ is negative for one polarisation and positive for another, and that is the widest of several such stretches. But to count as hyperbolic it has to be larger in size than ε₂ in both, and no such range is 0.05 eV wide. Within that stretch it comes nearest at 3.80 eV, where ε is −2.7 + 6.8i at 12° from c and 3.3 + 7.8i at 40° from a."]}, "run_times": {"this_property": ["r²SCAN single point with independent-particle optics (10 atoms, 240 k-points, 188 bands, k·p interpolation between the k-points): 74 s on 16 vCPUs (AMD EPYC)."]}}